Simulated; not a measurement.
{"material": "amorphous SiO₂/largely crystalline HfO₂ with an oxide layer of 75% Ga and 25% Nb", "family": "dipole layers between amorphous silica and largely crystalline hafnia", "design": {"dopant": "Nb", "codopant": "Ga", "share": 75}, "added_cations_1e14_per_cm2": {"Ga": 5.44, "Nb": 1.81}, "method": "Learned potentials made this structure. NEP89 quenched the two films, and PET-MAD relaxed them, and then, with every mass set to 25 u, melted the middle of the stack at 5000 K, held it at 3200 K for 4.5 ps, cooled it to 1400 K in 9 ps and then to 100 K, and relaxed it. r²SCAN at 500 eV (PAW, Γ point, dipole correction) then relaxed it for up to 12 steps, towards 0.12 eV/Å. Atoms tagged 0 stayed where the potentials put them, and those tagged 2 moved as one body. The undoped stacks' and crystalline oxides' values were calculated beforehand in the DFT code, with the same PAW files. A threshold shift is the vacuum step of a blank, which is the same stack with a layer of HfO₂, less this stack's.", "check_against_measurements": "This method missed its check: for six elements, differences between mean shifts were 0.32 V off, where 0.25 was allowed and predicting no change gives 0.44. That supports a large change's direction, and not its size. The other quantities are unchecked. No measured shift was compared for Ga. No measured shift was compared for Nb.", "limits": "There is no silicon channel, gate metal or fixed charge, and the layer was put at the interface by hand. The potentials have no explicit long-range electrostatics. PET-MAD's energies favour large dipoles more than r²SCAN's do, so it probably exaggerates differences between layers. The slab's free faces can set its gap. The melt's height is fixed by an assumed volume for each oxide, which the added thickness mostly repeats.", "note": "This is one small glass. Its step scatters from glass to glass by 0.6 to 1.2 V, depending on the layer, so only the mean of many is a prediction. A state's shares are as the DFT code divides it among the atoms, and another division would give other shares.", "zero_of_the_shifts": "The blank only adds HfO₂ to HfO₂, which should shift nothing, yet its vacuum step lies 0.26 ± 0.05 V from that of the stack with no layer, for an unknown cause. So the zero of these shifts is unsure by about that much, and those from the blank were mostly more negative than the measured ones.", "threshold_shift_of_all_cells_V": {"mean": 0.107, "standard_error": 0.062, "cells": 126, "mean_from_the_stack_with_no_layer": 0.369}, "r2SCAN": {"vacuum_step_hafnia_less_silica_eV": -2.249, "slab_gap_eV": 3.414, "highest_filled_state_shares": {"Si": 0.0, "O": 0.94, "Hf": 0.01, "Nb": 0.0, "Ga": 0.04}, "lowest_empty_state_shares": {"Si": 0.0, "O": 0.32, "Hf": 0.06, "Nb": 0.59, "Ga": 0.03}, "threshold_shift_V": -0.153, "largest_force_left_eV_per_angstrom": 0.112, "dopants": {"Ga": {"effective_coordination_number": 4.1, "oxygen_bond_angstrom": 1.865, "share_of_its_oxygens_on_Si": 0.32, "share_of_its_oxygens_on_Hf": 0.72}, "Nb": {"effective_coordination_number": 4.88, "oxygen_bond_angstrom": 1.917, "share_of_its_oxygens_on_Si": 0.5, "share_of_its_oxygens_on_Hf": 0.5}}, "Si_O_Si_bridges": 40, "oxygens_on_one_Si": 16, "O_O_bonds": 0}, "structure_from_the_learned_potentials": {"cell_angstrom": [10.5, 10.5, 29.0], "elements": "Si O O O O O Si Si Si O O Si O O O O Si O Si O O Si Si O O O Si O O Si O O Si Si O Si O Si O O Si Si Si O O O O O Si O O O O O O O O O Si O O O Si O Si O Si O O O Si O Hf Hf Hf O O O O O O O O O O O O Hf Hf Hf O O Hf Hf Hf O Hf Hf O Hf Hf O O O O O Hf O O O Hf Hf O Hf O O O Hf O Hf O O O O O O O O Hf O O O O O O Hf Hf Hf O Hf O O O O O O O Nb O O Nb O O O O O O Ga Ga O O Ga Ga O Ga Ga", "tags": "1110001011101001010110000001010001111000110010010101001010110110100101012222112221122111111211222121212111221111211122122111122222122121222111221111111111111111111111", "positions_angstrom": [[8.584, 4.244, 11.024], [8.98, 5.405, 9.975], [5.62, 9.354, 10.5], [1.648, 9.165, 5.725], [3.771, 7.743, 5.347], [7.476, 1.032, 5.988], [8.899, 9.607, 13.761], [8.667, 5.42, 8.401], [7.556, 4.346, 13.791], [9.946, 3.314, 10.976], [2.918, 1.83, 13.243], [5.131, 8.196, 6.134], [6.264, 5.228, 14.114], [7.151, 5.95, 8.282], [3.136, 3.356, 7.291], [1.471, 7.119, 12.584], [9.757, 3.975, 6.379], [8.402, 4.87, 12.507], [4.71, 3.02, 7.263], [4.896, 2.116, 14.823], [1.588, 4.302, 9.492], [0.182, 9.459, 6.341], [2.316, 7.725, 6.044], [6.136, 0.165, 8.01], [9.752, 8.157, 6.004], [8.655, 4.036, 7.568], [6.038, 0.501, 6.451], [2.442, 2.53, 15.864], [9.465, 2.635, 5.574], [1.048, 3.664, 10.916], [4.958, 1.707, 6.325], [1.26, 6.576, 5.624], [10.224, 6.617, 6.189], [1.88, 5.695, 13.252], [1.234, 1.756, 18.296], [5.886, 2.641, 10.236], [1.342, 7.208, 18.044], [5.891, 5.716, 7.293], [1.317, 1.88, 8.592], [0.708, 3.971, 7.096], [6.637, 10.263, 9.551], [3.334, 1.913, 11.673], [0.189, 0.71, 8.751], [9.818, 6.382, 7.76], [0.061, 8.236, 10.314], [0.458, 9.828, 7.917], [9.933, 0.17, 5.625], [6.61, 1.195, 10.325], [9.016, 1.282, 6.342], [7.148, 3.646, 10.491], [6.062, 6.858, 6.118], [10.302, 0.304, 10.268], [9.345, 1.273, 7.962], [4.539, 5.926, 8.184], [3.261, 7.527, 9.996], [2.402, 7.455, 7.654], [1.106, 5.21, 14.601], [9.585, 5.311, 5.451], [3.357, 1.727, 14.771], [4.672, 2.811, 11.346], [4.741, 8.423, 7.705], [8.3, 0.611, 13.751], [9.484, 9.405, 10.627], [5.104, 2.772, 8.807], [4.699, 9.875, 11.748], [5.697, 9.625, 5.628], [1.774, 3.389, 8.161], [1.492, 4.637, 12.083], [5.662, 4.224, 6.693], [3.164, 0.169, 15.37], [3.788, 7.325, 8.461], [8.102, 9.525, 9.695], [4.545, 4.622, 23.213], [8.045, 9.874, 23.231], [6.294, 1.957, 22.116], [8.045, 0.842, 21.839], [2.859, 7.5, 20.046], [0.826, 4.547, 17.602], [6.296, 8.58, 23.6], [4.546, 3.369, 21.628], [8.048, 8.623, 21.646], [10.074, 9.994, 19.595], [6.356, 7.492, 19.986], [6.292, 5.769, 23.646], [6.291, 0.523, 23.652], [4.398, 1.792, 17.989], [6.305, 2.422, 19.914], [3.151, 6.152, 18.327], [4.634, 8.818, 19.589], [4.421, 3.263, 19.53], [7.976, 5.449, 18.59], [4.545, 0.841, 21.831], [9.929, 6.113, 18.222], [1.08, 3.397, 19.483], [4.544, 9.876, 23.228], [1.044, 0.843, 21.832], [1.044, 4.623, 23.218], [8.2, 3.647, 19.561], [4.547, 8.621, 21.644], [4.731, 6.018, 15.03], [8.043, 4.621, 23.216], [5.044, 8.029, 14.947], [2.794, 0.526, 23.649], [8.465, 4.005, 15.067], [6.155, 10.116, 19.516], [5.072, 5.036, 18.797], [2.796, 7.212, 22.125], [9.791, 3.33, 23.591], [9.688, 2.206, 19.845], [7.77, 8.776, 14.691], [6.417, 1.097, 17.95], [1.167, 8.763, 19.394], [9.798, 8.582, 23.602], [8.104, 9.105, 19.513], [4.566, 7.565, 18.052], [2.37, 7.897, 15.279], [8.045, 6.097, 21.833], [9.794, 1.96, 22.12], [3.392, 5.284, 16.47], [9.796, 7.213, 22.126], [2.796, 5.77, 23.646], [5.615, 0.119, 12.928], [2.984, 9.94, 19.043], [9.798, 7.514, 19.77], [2.796, 2.208, 20.111], [2.796, 3.33, 23.584], [1.04, 3.37, 21.634], [9.796, 0.525, 23.653], [2.795, 1.959, 22.114], [8.044, 3.37, 21.631], [5.785, 9.89, 16.818], [9.794, 5.77, 23.646], [1.046, 6.094, 21.832], [2.722, 4.615, 19.525], [1.045, 8.62, 21.644], [0.619, 8.337, 15.983], [1.045, 9.876, 23.227], [6.295, 7.212, 22.124], [6.293, 3.328, 23.585], [2.631, 0.726, 17.482], [8.186, 0.234, 18.287], [9.79, 6.978, 16.455], [4.546, 6.095, 21.827], [2.795, 8.582, 23.598], [6.961, 2.902, 13.196], [9.007, 9.243, 12.181], [10.001, 4.674, 19.759], [6.545, 1.345, 14.05], [6.282, 6.479, 16.496], [9.937, 1.641, 16.593], [6.642, 8.386, 16.158], [1.933, 2.33, 11.039], [7.052, 1.415, 15.899], [3.688, 0.458, 11.081], [7.675, 8.158, 17.797], [10.281, 9.377, 14.533], [3.751, 8.897, 12.613], [6.354, 6.349, 18.404], [1.777, 4.313, 16.013], [1.042, 9.75, 17.396], [3.471, 5.647, 13.581], [8.535, 2.606, 16.185], [9.95, 0.922, 18.292], [7.623, 2.846, 17.828], [3.51, 8.989, 14.416], [1.674, 7.651, 10.877]]}, "structure_after_r2SCAN": {"cell_angstrom": [10.5, 10.5, 29.0], "elements": "Si O O O O O Si Si Si O O Si O O O O Si O Si O O Si Si O O O Si O O Si O O Si Si O Si O Si O O Si Si Si O O O O O Si O O O O O O O O O Si O O O Si O Si O Si O O O Si O Hf Hf Hf O O O O O O O O O O O O Hf Hf Hf O O Hf Hf Hf O Hf Hf O Hf Hf O O O O O Hf O O O Hf Hf O Hf O O O Hf O Hf O O O O O O O O Hf O O O O O O Hf Hf Hf O Hf O O O O O O O Nb O O Nb O O O O O O Ga Ga O O Ga Ga O Ga Ga", "tags": "1110001011101001010110000001010001111000110010010101001010110110100101012222112221122111111211222121212111221111211122122111122222122121222111221111111111111111111111", "positions_angstrom": [[8.713, 4.196, 10.95], [9.073, 5.392, 9.944], [5.75, 9.293, 10.41], [1.648, 9.165, 5.725], [3.771, 7.743, 5.347], [7.476, 1.032, 5.988], [9.207, 9.547, 13.653], [8.667, 5.42, 8.401], [7.8, 4.254, 13.678], [10.063, 3.25, 10.906], [3.132, 1.812, 13.187], [5.131, 8.196, 6.134], [6.458, 5.062, 13.972], [7.151, 5.95, 8.282], [3.136, 3.356, 7.291], [1.6, 7.067, 12.552], [9.757, 3.975, 6.379], [8.597, 4.866, 12.415], [4.71, 3.02, 7.263], [5.262, 2.061, 14.652], [1.66, 4.307, 9.488], [0.182, 9.459, 6.341], [2.316, 7.725, 6.044], [6.136, 0.165, 8.01], [9.752, 8.157, 6.004], [8.655, 4.036, 7.568], [6.038, 0.501, 6.451], [2.875, 2.503, 15.787], [9.465, 2.635, 5.574], [1.161, 3.614, 10.892], [4.958, 1.707, 6.325], [1.26, 6.576, 5.624], [10.224, 6.617, 6.189], [2.081, 5.648, 13.177], [1.679, 1.679, 18.14], [5.996, 2.629, 10.174], [1.809, 7.129, 17.89], [5.891, 5.716, 7.293], [1.317, 1.88, 8.592], [0.708, 3.971, 7.096], [6.736, 10.242, 9.49], [3.506, 1.902, 11.611], [0.189, 0.71, 8.751], [9.818, 6.382, 7.76], [0.167, 8.197, 10.215], [0.458, 9.828, 7.917], [9.933, 0.17, 5.625], [6.716, 1.175, 10.268], [9.016, 1.282, 6.342], [7.272, 3.621, 10.406], [6.062, 6.858, 6.118], [10.352, 0.278, 10.27], [9.345, 1.273, 7.962], [4.539, 5.926, 8.184], [3.316, 7.529, 9.999], [2.402, 7.455, 7.654], [1.39, 5.183, 14.572], [9.585, 5.311, 5.451], [3.719, 1.691, 14.655], [4.839, 2.812, 11.334], [4.741, 8.423, 7.705], [8.669, 0.573, 13.606], [9.574, 9.342, 10.547], [5.104, 2.772, 8.807], [4.873, 9.84, 11.661], [5.697, 9.625, 5.628], [1.774, 3.389, 8.161], [1.584, 4.57, 12.077], [5.662, 4.224, 6.693], [3.549, 0.134, 15.259], [3.788, 7.325, 8.461], [8.199, 9.495, 9.615], [5.051, 4.616, 23.01], [8.551, 9.869, 23.028], [6.801, 1.952, 21.913], [8.551, 0.837, 21.635], [3.386, 7.473, 19.842], [1.181, 4.436, 17.438], [6.803, 8.574, 23.397], [5.052, 3.363, 21.425], [8.555, 8.618, 21.442], [10.557, 9.948, 19.373], [6.821, 7.446, 19.807], [6.799, 5.764, 23.442], [6.798, 0.518, 23.449], [4.889, 1.783, 17.822], [6.798, 2.42, 19.724], [3.664, 6.153, 18.154], [5.149, 8.817, 19.386], [4.906, 3.262, 19.324], [8.452, 5.397, 18.391], [5.051, 0.836, 21.628], [10.41, 6.052, 18.068], [1.543, 3.359, 19.285], [5.051, 9.87, 23.025], [1.551, 0.837, 21.628], [1.551, 4.618, 23.015], [8.678, 3.602, 19.361], [5.054, 8.616, 21.441], [4.999, 6.005, 14.82], [8.55, 4.616, 23.013], [5.396, 8.019, 14.747], [3.301, 0.52, 23.446], [8.742, 3.948, 14.931], [6.683, 10.1, 19.393], [5.55, 5.047, 18.604], [3.303, 7.206, 21.922], [10.298, 3.324, 23.388], [10.157, 2.161, 19.638], [8.096, 8.776, 14.631], [6.89, 1.054, 17.789], [1.653, 8.723, 19.196], [10.304, 8.577, 23.398], [8.588, 9.043, 19.306], [5.054, 7.583, 17.825], [2.772, 7.803, 15.152], [8.552, 6.092, 21.63], [10.3, 1.955, 21.917], [3.771, 5.252, 16.305], [10.303, 7.207, 21.923], [3.303, 5.765, 23.443], [5.857, 0.012, 12.833], [3.465, 9.913, 18.914], [10.273, 7.479, 19.6], [3.293, 2.193, 19.904], [3.302, 3.325, 23.38], [1.547, 3.364, 21.431], [10.302, 0.52, 23.45], [3.301, 1.953, 21.911], [8.551, 3.364, 21.428], [6.092, 9.865, 16.749], [10.301, 5.765, 23.443], [1.553, 6.089, 21.629], [3.191, 4.576, 19.272], [1.552, 8.615, 21.441], [1.014, 8.305, 15.808], [1.551, 9.871, 23.024], [6.802, 7.207, 21.921], [6.8, 3.322, 23.382], [3.122, 0.688, 17.358], [8.666, 0.124, 18.021], [10.181, 7.005, 16.362], [5.053, 6.089, 21.624], [3.301, 8.577, 23.395], [7.298, 2.797, 13.036], [9.142, 9.099, 12.1], [10.471, 4.637, 19.628], [6.879, 1.241, 13.882], [6.632, 6.42, 16.254], [10.391, 1.565, 16.357], [6.915, 8.347, 16.028], [2.096, 2.306, 10.992], [7.423, 1.344, 15.732], [3.881, 0.454, 11.02], [7.997, 8.06, 17.64], [10.63, 9.308, 14.356], [3.913, 8.863, 12.504], [6.862, 6.329, 18.17], [2.171, 4.252, 15.888], [1.557, 9.679, 17.217], [3.692, 5.601, 13.414], [8.957, 2.493, 15.955], [10.408, 0.875, 18.066], [8.134, 2.761, 17.642], [3.843, 8.972, 14.3], [1.736, 7.622, 10.854]]}, "run_times": ["melt and quench of 2 cells with the learned potential PET-MAD, 64 runs (166 atoms): 2,062 to 4,913 s each on 4 vCPUs (AMD EPYC, Intel Xeon).", "r²SCAN relaxation, 128 runs (166 atoms): 105 to 1,262 s each on 16 vCPUs (AMD EPYC, Intel Xeon).", "HSE06 single point, 4 runs (166 atoms): 441 to 734 s each on 16 vCPUs (AMD EPYC)."]}